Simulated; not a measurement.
{"material": "amorphous SiO₂/largely crystalline HfO₂ with an oxide layer of P, at 3.6×10¹⁴ cations/cm²", "family": "thinner and thicker dipole layers between amorphous silica and largely crystalline hafnia", "design": {"dopant": "P", "codopant": null, "share": 50, "cations": 4}, "added_cations_1e14_per_cm2": {"P": 3.63}, "method": "Learned potentials made this structure. NEP89 quenched the two films, and PET-MAD relaxed them, and then, with every mass set to 25 u, melted the middle of the stack at 5000 K, held it at 3200 K for 4.5 ps, cooled it to 1400 K in 9 ps and then to 100 K, and relaxed it. r²SCAN at 500 eV (PAW, Γ point, dipole correction) then relaxed it for up to 12 steps, towards 0.12 eV/Å. Atoms tagged 0 stayed where the potentials put them, and those tagged 2 moved as one body. The undoped stacks' and crystalline oxides' values were calculated beforehand in the DFT code, with the same PAW files. A threshold shift is the vacuum step of a blank, which is the same stack with a layer of HfO₂, less this stack's. In trials with P alone, at eight cations a cell, no chain of bonds joined the silica to the hafnia in 3 of 16 cells. The shift of such a cell is that of two separate faces with the oxide between them, and not of a bonded gate stack. The blank's layer has as many cations as this one. What HSE06 adds to the blank is taken from a blank with eight. No cell was tested for whether bonds still join the silica to the hafnia.", "check_against_measurements": "At this dose the method failed its check. With La, Al and Y, mean shifts from the blank were 0.165 V off, where predicting no shift gives 0.166, though the three came out in the measured order. From the stack with no layer, which wasn't the check's zero, they were 0.05 V off. The measured values were interpolated or scaled from other doses, and the other elements and quantities are unchecked at this one. No measured shift was compared for P.", "limits": "There is no silicon channel, gate metal or fixed charge, and the layer was put at the interface by hand. The potentials have no explicit long-range electrostatics. PET-MAD's energies favour large dipoles more than r²SCAN's do, so it probably exaggerates differences between layers. The slab's free faces can set its gap. The melt's height is fixed by an assumed volume for each oxide, which the added thickness mostly repeats.", "note": "This is one small glass. Its step scatters from glass to glass by 0.6 to 1.2 V, depending on the layer, so only the mean of many is a prediction. A state's shares are as the DFT code divides it among the atoms, and another division would give other shares.", "zero_of_the_shifts": "The blank only adds HfO₂ to HfO₂, which should shift nothing, yet its vacuum step lies 0.21 ± 0.05 V from that of the stack with no layer, for an unknown cause. So the zero of these shifts is unsure by about that much, and those from the blank were mostly more negative than the measured ones.", "threshold_shift_of_all_cells_V": {"mean": -0.43, "standard_error": 0.091, "cells": 123, "mean_from_the_stack_with_no_layer": -0.207}, "r2SCAN": {"vacuum_step_hafnia_less_silica_eV": 0.013, "slab_gap_eV": 4.148, "highest_filled_state_shares": {"O": 0.95, "Si": 0.0, "Hf": 0.05, "P": 0.0}, "lowest_empty_state_shares": {"O": 0.45, "Si": 0.0, "Hf": 0.54, "P": 0.01}, "threshold_shift_V": -0.698, "largest_force_left_eV_per_angstrom": 0.062, "dopants": {"P": {"effective_coordination_number": 3.96, "oxygen_bond_angstrom": 1.537, "share_of_its_oxygens_on_Si": 0.31, "share_of_its_oxygens_on_Hf": 0.69}}, "Si_O_Si_bridges": 45, "oxygens_on_one_Si": 6, "O_O_bonds": 0}, "structure_from_the_learned_potentials": {"cell_angstrom": [10.5, 10.5, 29.0], "elements": "O O O Si O Si Si Si O O O O O O Si O Si Si O O O O O O Si O Si O O Si Si Si O Si O O O Si Si O O O O O O O O Si O O O Si O Si O O O O O O Si O Si O Si O Si O Si O Si O O O O O O O Hf O O O O O O Hf Hf Hf O Hf O Hf O O Hf O O O O O O O O O O Hf O O Hf O O O O Hf O Hf Hf O O O O Hf O Hf O O Hf O O O Hf Hf O O Hf Hf Hf Hf O Hf Hf O O Hf O P P O P P O O O O O O O O", "tags": "10100011111111100111100011000101010111110011101110101110000000100111000011211211212212221111122212121121122211221111222221211221111121222221222111111111111111", "positions_angstrom": [[5.676, 7.846, 11.693], [4.009, 0.845, 6.011], [2.676, 1.183, 10.444], [4.506, 9.771, 6.126], [3.148, 3.468, 6.478], [2.521, 4.906, 7.075], [2.996, 5.089, 9.995], [9.082, 2.959, 9.459], [5.264, 10.34, 12.65], [9.292, 5.124, 11.239], [0.758, 1.598, 12.564], [10.224, 8.924, 12.588], [1.393, 5.325, 10.219], [8.36, 7.158, 12.766], [4.839, 1.404, 12.626], [4.399, 2.02, 8.371], [7.486, 9.611, 6.317], [3.936, 2.145, 9.985], [5.302, 2.767, 16.397], [5.134, 1.909, 11.097], [7.633, 9.583, 12.09], [7.993, 0.663, 6.176], [10.472, 0.589, 6.56], [8.596, 8.468, 5.903], [6.081, 9.414, 11.62], [6.649, 5.591, 10.676], [9.773, 7.464, 6.459], [3.448, 8.718, 5.415], [9.188, 4.302, 8.588], [2.13, 0.958, 11.978], [3.411, 1.947, 7.073], [7.734, 4.538, 11.233], [0.634, 7.739, 5.569], [0.575, 2.976, 13.439], [2.069, 1.305, 7.732], [2.119, 9.864, 12.166], [1.216, 5.845, 14.815], [8.823, 8.526, 11.91], [0.286, 4.448, 11.031], [7.771, 3.165, 10.364], [2.666, 6.396, 6.367], [0.243, 10.16, 8.956], [9.04, 8.373, 10.308], [3.393, 3.601, 10.416], [1.018, 4.178, 12.436], [9.349, 5.873, 6.386], [5.856, 9.844, 10.066], [1.221, 8.56, 12.058], [1.062, 8.129, 10.48], [8.902, 1.745, 8.454], [3.276, 1.559, 12.947], [9.834, 4.478, 7.1], [3.987, 6.136, 10.728], [8.065, 3.92, 14.076], [10.46, 2.999, 10.32], [1.863, 9.152, 7.255], [10.144, 7.732, 8.036], [6.03, 9.548, 5.544], [9.42, 3.087, 6.294], [0.948, 4.583, 7.248], [9.185, 1.55, 6.854], [3.348, 5.159, 8.432], [5.488, 6.716, 10.534], [7.209, 9.273, 7.88], [2.166, 7.961, 6.14], [9.511, 3.328, 13.767], [10.397, 8.596, 9.399], [7.26, 4.026, 12.686], [1.078, 0.036, 7.616], [4.611, 9.432, 7.724], [5.838, 8.989, 8.678], [5.655, 7.423, 9.066], [9.17, 10.026, 18.892], [2.254, 7.966, 15.643], [1.738, 4.339, 23.533], [5.748, 4.453, 19.695], [3.077, 7.213, 18.472], [4.177, 0.83, 23.583], [9.354, 6.595, 17.093], [7.424, 2.901, 15.165], [1.773, 2.592, 21.576], [5.666, 0.696, 19.992], [1.737, 0.839, 23.529], [6.99, 7.834, 23.534], [3.105, 9.957, 18.999], [5.614, 4.333, 22.06], [0.366, 4.336, 22.058], [8.283, 6.082, 23.158], [3.572, 2.193, 18.517], [7.638, 0.75, 19.531], [0.852, 2.993, 17.767], [1.775, 6.1, 19.436], [0.716, 7.811, 19.987], [4.18, 4.332, 23.584], [5.614, 0.831, 22.061], [9.427, 0.835, 23.585], [0.406, 4.244, 19.955], [1.775, 9.584, 21.575], [8.807, 10.023, 16.351], [9.43, 4.334, 23.583], [0.751, 0.972, 19.992], [5.689, 7.844, 19.868], [9.746, 2.587, 21.768], [5.504, 2.233, 13.861], [8.273, 2.364, 18.698], [8.281, 9.582, 23.159], [9.751, 9.587, 21.77], [4.498, 2.582, 21.77], [1.27, 9.657, 19.342], [6.352, 0.596, 15.506], [7.024, 6.085, 21.574], [9.749, 6.084, 21.764], [5.008, 8.653, 17.022], [1.238, 4.34, 16.23], [8.501, 5.529, 18.731], [9.577, 3.812, 18.425], [8.28, 2.584, 23.16], [4.499, 9.581, 21.767], [7.026, 9.578, 21.576], [6.989, 4.336, 23.53], [1.739, 7.833, 23.527], [4.472, 3.897, 18.116], [1.775, 6.081, 21.571], [6.615, 6.171, 19.12], [5.45, 5.806, 17.513], [4.5, 6.082, 21.767], [0.363, 0.838, 22.06], [0.614, 0.055, 17.491], [7.586, 7.578, 17.449], [2.996, 4.456, 19.497], [4.974, 9.512, 18.993], [1.939, 2.639, 19.464], [9.431, 7.832, 23.58], [10.298, 8.322, 17.539], [0.366, 7.833, 22.055], [5.618, 7.831, 22.06], [3.03, 6.081, 23.156], [3.029, 2.584, 23.159], [4.179, 7.831, 23.584], [6.874, 9.192, 16.352], [3.031, 9.58, 23.158], [7.023, 2.582, 21.577], [6.986, 0.833, 23.53], [3.897, 6.917, 16.704], [3.109, 4.861, 16.841], [2.254, 6.938, 14.504], [9.804, 9.79, 17.467], [3.693, 6.405, 14.582], [6.089, 2.076, 15.317], [8.076, 6.985, 14.292], [6.704, 10.258, 18.078], [1.378, 2.986, 14.807], [6.91, 7.882, 14.676], [9.294, 7.301, 15.135], [1.899, 7.45, 13.048], [9.583, 4.532, 16.485], [7.784, 5.482, 14.588], [0.641, 5.827, 17.817]]}, "structure_after_r2SCAN": {"cell_angstrom": [10.5, 10.5, 29.0], "elements": "O O O Si O Si Si Si O O O O O O Si O Si Si O O O O O O Si O Si O O Si Si Si O Si O O O Si Si O O O O O O O O Si O O O Si O Si O O O O O O Si O Si O Si O Si O Si O Si O O O O O O O Hf O O O O O O Hf Hf Hf O Hf O Hf O O Hf O O O O O O O O O O Hf O O Hf O O O O Hf O Hf Hf O O O O Hf O Hf O O Hf O O O Hf Hf O O Hf Hf Hf Hf O Hf Hf O O Hf O P P O P P O O O O O O O O", "tags": "10100011111111100111100011000101010111110011101110101110000000100111000011211211212212221111122212121121122211221111222221211221111121222221222111111111111111", "positions_angstrom": [[5.75, 7.843, 11.684], [4.009, 0.845, 6.011], [2.713, 1.189, 10.437], [4.506, 9.771, 6.126], [3.148, 3.468, 6.478], [2.521, 4.906, 7.075], [3.037, 5.092, 10.003], [9.108, 2.955, 9.46], [5.342, 10.343, 12.639], [9.359, 5.116, 11.224], [0.811, 1.562, 12.558], [10.304, 8.879, 12.54], [1.436, 5.33, 10.216], [8.401, 7.13, 12.703], [4.903, 1.401, 12.614], [4.399, 2.02, 8.371], [7.486, 9.611, 6.317], [3.97, 2.146, 9.989], [5.427, 2.831, 16.333], [5.177, 1.91, 11.082], [7.707, 9.582, 12.076], [7.993, 0.663, 6.176], [10.472, 0.589, 6.56], [8.596, 8.468, 5.903], [6.151, 9.411, 11.613], [6.714, 5.601, 10.629], [9.773, 7.464, 6.459], [3.448, 8.718, 5.415], [9.188, 4.302, 8.588], [2.187, 0.937, 11.975], [3.411, 1.947, 7.073], [7.793, 4.56, 11.223], [0.634, 7.739, 5.569], [0.646, 2.951, 13.422], [2.069, 1.305, 7.732], [2.185, 9.842, 12.113], [1.444, 5.844, 14.691], [8.884, 8.508, 11.891], [0.345, 4.428, 11.02], [7.817, 3.163, 10.388], [2.666, 6.396, 6.367], [0.243, 10.16, 8.956], [9.072, 8.353, 10.289], [3.438, 3.605, 10.412], [1.108, 4.126, 12.395], [9.349, 5.873, 6.386], [5.887, 9.842, 10.062], [1.3, 8.532, 11.994], [1.121, 8.122, 10.41], [8.902, 1.745, 8.454], [3.34, 1.528, 12.941], [9.834, 4.478, 7.1], [4.041, 6.124, 10.73], [8.164, 3.947, 14.044], [10.509, 2.993, 10.28], [1.863, 9.152, 7.255], [10.144, 7.732, 8.036], [6.03, 9.548, 5.544], [9.42, 3.087, 6.294], [0.948, 4.583, 7.248], [9.185, 1.55, 6.854], [3.348, 5.159, 8.432], [5.537, 6.712, 10.535], [7.209, 9.273, 7.88], [2.166, 7.961, 6.14], [9.58, 3.324, 13.68], [10.419, 8.592, 9.389], [7.315, 4.098, 12.685], [1.078, 0.036, 7.616], [4.611, 9.432, 7.724], [5.838, 8.989, 8.678], [5.655, 7.423, 9.066], [9.498, 10.017, 18.739], [2.449, 8.011, 15.458], [2.023, 4.574, 23.422], [6.003, 4.662, 19.607], [3.255, 7.362, 18.281], [4.462, 1.064, 23.472], [9.562, 6.612, 16.976], [7.542, 2.91, 15.114], [2.058, 2.827, 21.465], [5.984, 0.859, 19.862], [2.022, 1.073, 23.418], [7.275, 8.068, 23.422], [3.344, 10.14, 18.868], [5.9, 4.568, 21.948], [0.651, 4.57, 21.946], [8.568, 6.317, 23.046], [3.871, 2.367, 18.524], [7.968, 0.712, 19.488], [1.104, 3.095, 17.709], [1.968, 6.291, 19.307], [0.965, 8.023, 19.858], [4.465, 4.566, 23.472], [5.899, 1.066, 21.95], [9.712, 1.069, 23.474], [0.66, 4.452, 19.845], [2.06, 9.818, 21.464], [9.049, 10.073, 16.204], [9.715, 4.568, 23.472], [0.995, 1.184, 19.867], [5.94, 8.044, 19.763], [10.031, 2.821, 21.656], [5.585, 2.253, 13.823], [8.614, 2.351, 18.696], [8.566, 9.816, 23.048], [10.036, 9.822, 21.658], [4.783, 2.816, 21.659], [1.51, 9.87, 19.232], [6.48, 0.643, 15.468], [7.31, 6.319, 21.463], [10.034, 6.319, 21.653], [5.233, 8.776, 16.932], [1.484, 4.4, 16.162], [8.726, 5.59, 18.628], [9.81, 3.869, 18.368], [8.565, 2.818, 23.049], [4.784, 9.815, 21.656], [7.311, 9.813, 21.465], [7.274, 4.57, 23.419], [2.024, 8.067, 23.416], [4.723, 4.079, 18.056], [2.06, 6.315, 21.46], [6.878, 6.368, 19.014], [5.677, 5.967, 17.422], [4.785, 6.316, 21.656], [0.648, 1.072, 21.949], [0.875, 0.093, 17.304], [7.822, 7.65, 17.379], [3.239, 4.679, 19.358], [5.212, 9.698, 18.89], [2.217, 2.842, 19.389], [9.716, 8.066, 23.469], [10.541, 8.335, 17.283], [0.651, 8.068, 21.944], [5.903, 8.066, 21.949], [3.315, 6.316, 23.044], [3.314, 2.818, 23.047], [4.464, 8.066, 23.473], [7.102, 9.268, 16.28], [3.316, 9.815, 23.046], [7.308, 2.817, 21.466], [7.271, 1.067, 23.419], [4.129, 7.034, 16.568], [3.362, 4.965, 16.702], [2.466, 6.945, 14.364], [10.08, 9.8, 17.285], [3.912, 6.453, 14.406], [6.197, 2.114, 15.268], [8.179, 6.987, 14.245], [7.023, 10.282, 18.013], [1.448, 2.978, 14.782], [7.026, 7.887, 14.645], [9.443, 7.312, 15.001], [2.04, 7.411, 12.903], [9.806, 4.559, 16.41], [7.899, 5.494, 14.6], [0.876, 5.909, 17.672]]}, "run_times": ["melt and quench of 2 cells with the learned potential PET-MAD, 64 runs (158 atoms): 2,179 to 6,415 s each on 4 vCPUs (AMD EPYC, Intel Xeon).", "r²SCAN relaxation, 128 runs (158 atoms): 103 to 735 s each on 16 vCPUs (AMD EPYC, Intel Xeon).", "HSE06 single point, 4 runs (158 atoms): 361 to 470 s each on 16 vCPUs (AMD EPYC)."]}